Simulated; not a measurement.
{"material": "amorphous SiO₂/largely crystalline HfO₂ with an oxide layer of 75% Al and 25% Ce", "family": "dipole layers between amorphous silica and largely crystalline hafnia", "design": {"dopant": "Al", "codopant": "Ce", "share": 25}, "added_cations_1e14_per_cm2": {"Al": 5.44, "Ce": 1.81}, "method": "Learned potentials made this structure. NEP89 quenched the two films, and PET-MAD relaxed them, and then, with every mass set to 25 u, melted the middle of the stack at 5000 K, held it at 3200 K for 4.5 ps, cooled it to 1400 K in 9 ps and then to 100 K, and relaxed it. r²SCAN at 500 eV (PAW, Γ point, dipole correction) then relaxed it for up to 12 steps, towards 0.12 eV/Å. Atoms tagged 0 stayed where the potentials put them, and those tagged 2 moved as one body. The undoped stacks' and crystalline oxides' values were calculated beforehand in the DFT code, with the same PAW files. A threshold shift is the vacuum step of a blank, which is the same stack with a layer of HfO₂, less this stack's.", "check_against_measurements": "This method missed its check: for six elements, differences between mean shifts were 0.32 V off, where 0.25 was allowed and predicting no change gives 0.44. That supports a large change's direction, and not its size. The other quantities are unchecked. Measured with Al alone, in other stacks: +40 mV for each 10¹⁴/cm² (Suarez-Segovia et al., IEEE Electron Device Letters), and +0.12 V for 0.56 nm of its oxide (Zheng et al., IEEE Transactions on Electron Devices, 2022). No measured shift was compared for Ce.", "limits": "There is no silicon channel, gate metal or fixed charge, and the layer was put at the interface by hand. The potentials have no explicit long-range electrostatics. PET-MAD's energies favour large dipoles more than r²SCAN's do, so it probably exaggerates differences between layers. The slab's free faces can set its gap. The melt's height is fixed by an assumed volume for each oxide, which the added thickness mostly repeats.", "note": "This is one small glass. Its step scatters from glass to glass by 0.6 to 1.2 V, depending on the layer, so only the mean of many is a prediction. A state's shares are as the DFT code divides it among the atoms, and another division would give other shares.", "zero_of_the_shifts": "The blank only adds HfO₂ to HfO₂, which should shift nothing, yet its vacuum step lies 0.26 ± 0.05 V from that of the stack with no layer, for an unknown cause. So the zero of these shifts is unsure by about that much, and those from the blank were mostly more negative than the measured ones. This layer's mean shift is negative from the blank and positive from the stack with no layer, so the calculation doesn't show which way it moves a threshold.", "threshold_shift_of_all_cells_V": {"mean": -0.021, "standard_error": 0.073, "cells": 122, "mean_from_the_stack_with_no_layer": 0.248}, "r2SCAN": {"vacuum_step_hafnia_less_silica_eV": -1.276, "slab_gap_eV": 1.194, "highest_filled_state_shares": {"O": 0.96, "Si": 0.0, "Hf": 0.04, "Al": 0.0, "Ce": 0.0}, "lowest_empty_state_shares": {"O": 0.04, "Si": 0.0, "Hf": 0.0, "Al": 0.0, "Ce": 0.95}, "threshold_shift_V": -0.368, "largest_force_left_eV_per_angstrom": 0.092, "dopants": {"Al": {"effective_coordination_number": 4.36, "oxygen_bond_angstrom": 1.825, "share_of_its_oxygens_on_Si": 0.2, "share_of_its_oxygens_on_Hf": 0.75}, "Ce": {"effective_coordination_number": 5.12, "oxygen_bond_angstrom": 2.269, "share_of_its_oxygens_on_Si": 0.33, "share_of_its_oxygens_on_Hf": 0.83}}, "Si_O_Si_bridges": 43, "oxygens_on_one_Si": 10, "O_O_bonds": 0}, "structure_from_the_learned_potentials": {"cell_angstrom": [10.5, 10.5, 29.0], "elements": "O Si Si O O Si Si O O Si O O Si O O O O O Si O O O O O O O O O Si O O Si O O O Si Si O O O Si O O O Si O O Si O O Si Si Si O Si O O O O Si O O Si Si Si O Si Si O O O O O O Hf O Hf Hf O O O O Hf Hf O Hf O O O O O O Hf Hf O O Hf Hf O O Hf O O Hf Hf O O O O Hf Hf O O Hf O O Hf O O O O O Hf O O Hf O Hf O Hf O O O O Hf O O O Hf O O O O Hf Al Al Al Al O O Al O O O O O O O O O O O Ce Al Ce", "tags": "011101000001011010001111010101010000000011110111101000111001010111011001112211222121221112221211221122122221111211211122121212111222221211221121111111111111111111111", "positions_angstrom": [[0.079, 10.281, 7.832], [9.917, 2.6, 10.5], [6.898, 5.892, 10.985], [0.75, 3.427, 9.952], [1.404, 2.57, 7.628], [7.125, 3.454, 9.25], [5.028, 10.358, 7.196], [2.867, 2.865, 5.518], [10.083, 4.404, 7.851], [9.795, 4.608, 6.24], [2.537, 8.238, 8.6], [8.638, 3.218, 9.76], [1.362, 2.436, 6.006], [4.462, 6.792, 14.613], [4.582, 0.884, 11.127], [9.0, 10.304, 5.673], [7.23, 7.381, 10.46], [5.268, 10.115, 8.775], [1.043, 3.939, 8.428], [8.203, 4.44, 5.889], [8.696, 9.15, 9.276], [5.4, 5.943, 11.727], [0.859, 3.097, 14.359], [0.696, 8.974, 10.188], [4.459, 1.349, 6.892], [9.461, 9.323, 14.45], [0.972, 0.906, 5.616], [4.612, 8.784, 11.315], [0.024, 10.211, 6.194], [2.843, 1.953, 15.9], [4.045, 9.175, 6.663], [5.454, 2.214, 11.595], [6.815, 3.069, 7.672], [0.403, 8.743, 5.673], [2.076, 5.134, 8.033], [9.358, 0.05, 8.884], [3.682, 5.298, 8.255], [0.218, 3.483, 5.479], [10.279, 6.094, 5.79], [7.656, 1.917, 5.553], [4.107, 5.023, 11.41], [9.07, 8.838, 11.788], [7.919, 5.315, 12.058], [4.357, 3.468, 11.855], [0.621, 7.326, 6.413], [3.866, 5.208, 9.835], [6.451, 1.932, 12.829], [5.237, 10.022, 10.461], [6.833, 9.984, 10.868], [2.228, 7.192, 6.202], [0.18, 9.028, 11.699], [4.264, 2.882, 6.364], [7.805, 0.562, 6.418], [8.265, 0.832, 7.963], [10.234, 3.783, 13.355], [6.193, 2.559, 10.198], [6.783, 5.009, 9.608], [6.435, 10.212, 6.414], [4.238, 3.925, 7.621], [1.302, 6.171, 11.894], [4.31, 6.599, 7.501], [1.137, 6.456, 10.296], [3.308, 7.849, 7.211], [4.44, 1.967, 16.336], [1.147, 7.734, 9.257], [9.876, 1.001, 10.103], [7.058, 3.302, 6.101], [7.906, 8.809, 10.636], [2.841, 5.726, 12.173], [5.545, 3.432, 5.484], [0.199, 7.421, 7.998], [9.972, 2.725, 12.119], [1.558, 7.348, 15.513], [5.128, 3.248, 15.628], [4.166, 3.81, 21.995], [0.284, 3.813, 23.469], [1.13, 8.836, 14.365], [1.936, 6.769, 17.295], [5.582, 5.565, 21.512], [3.052, 5.56, 21.707], [2.726, 0.309, 23.517], [6.863, 7.358, 13.383], [6.83, 2.059, 23.095], [4.687, 5.31, 15.908], [8.303, 5.56, 21.707], [6.831, 9.058, 23.095], [6.67, 5.142, 15.047], [1.393, 2.34, 18.344], [4.35, 1.166, 13.9], [7.975, 7.308, 23.519], [5.535, 3.813, 23.467], [5.579, 2.063, 21.51], [3.087, 2.134, 19.39], [1.581, 9.058, 23.097], [5.403, 9.426, 18.374], [4.013, 3.912, 19.859], [1.58, 5.559, 23.098], [4.167, 7.31, 21.996], [8.84, 6.881, 14.75], [9.586, 7.382, 19.893], [1.58, 2.059, 23.095], [0.285, 0.313, 23.468], [0.836, 10.186, 12.562], [9.418, 3.81, 21.995], [9.417, 7.312, 21.995], [0.284, 7.314, 23.471], [0.33, 2.064, 21.512], [4.385, 7.561, 19.882], [8.025, 9.341, 18.817], [9.649, 5.59, 18.937], [5.095, 5.6, 19.165], [3.053, 9.059, 21.707], [9.365, 3.75, 19.68], [9.632, 1.986, 18.613], [7.976, 0.309, 23.518], [7.698, 1.802, 18.006], [6.511, 8.466, 19.721], [7.922, 0.948, 15.34], [2.725, 7.307, 23.52], [3.052, 2.062, 21.706], [3.519, 0.213, 19.854], [8.302, 9.06, 21.707], [4.974, 8.2, 13.288], [2.726, 3.809, 23.521], [8.541, 5.604, 17.289], [9.416, 0.311, 21.994], [9.873, 0.386, 19.833], [7.207, 10.45, 17.204], [9.854, 2.988, 16.804], [4.166, 0.311, 21.994], [5.534, 0.314, 23.468], [0.332, 5.564, 21.513], [8.303, 2.061, 21.705], [5.534, 7.313, 23.47], [10.157, 9.094, 18.924], [0.331, 9.063, 21.511], [0.856, 7.673, 12.518], [5.535, 0.753, 16.077], [6.831, 5.559, 23.097], [5.581, 9.063, 21.512], [2.043, 8.536, 18.484], [3.942, 6.408, 17.612], [7.976, 3.809, 23.52], [1.375, 3.313, 16.405], [3.656, 9.076, 19.102], [9.621, 0.243, 15.486], [7.824, 5.754, 13.781], [8.771, 7.189, 16.46], [2.641, 4.807, 16.141], [9.59, 0.066, 17.273], [6.192, 0.865, 14.258], [6.318, 9.619, 13.971], [7.616, 8.594, 16.251], [0.362, 5.109, 12.615], [3.043, 9.272, 13.898], [6.838, 6.613, 19.336], [0.902, 0.219, 15.179], [4.339, 2.056, 17.939], [8.927, 4.19, 14.225], [10.182, 7.667, 17.429], [5.893, 4.747, 17.577], [0.873, 5.232, 18.044], [7.626, 3.668, 16.273], [7.838, 8.498, 14.387], [2.45, 1.082, 13.669]]}, "structure_after_r2SCAN": {"cell_angstrom": [10.5, 10.5, 29.0], "elements": "O Si Si O O Si Si O O Si O O Si O O O O O Si O O O O O O O O O Si O O Si O O O Si Si O O O Si O O O Si O O Si O O Si Si Si O Si O O O O Si O O Si Si Si O Si Si O O O O O O Hf O Hf Hf O O O O Hf Hf O Hf O O O O O O Hf Hf O O Hf Hf O O Hf O O Hf Hf O O O O Hf Hf O O Hf O O Hf O O O O O Hf O O Hf O Hf O Hf O O O O Hf O O O Hf O O O O Hf Al Al Al Al O O Al O O O O O O O O O O O Ce Al Ce", "tags": "011101000001011010001111010101010000000011110111101000111001010111011001112211222121221112221211221122122221111211211122121212111222221211221121111111111111111111111", "positions_angstrom": [[0.079, 10.281, 7.832], [9.887, 2.615, 10.482], [6.896, 5.954, 10.901], [0.737, 3.42, 9.948], [1.404, 2.57, 7.628], [7.109, 3.512, 9.219], [5.028, 10.358, 7.196], [2.867, 2.865, 5.518], [10.083, 4.404, 7.851], [9.795, 4.608, 6.24], [2.537, 8.238, 8.6], [8.595, 3.215, 9.762], [1.362, 2.436, 6.006], [4.466, 7.041, 14.485], [4.59, 0.943, 11.097], [9.0, 10.304, 5.673], [7.136, 7.463, 10.386], [5.268, 10.115, 8.775], [1.043, 3.939, 8.428], [8.203, 4.44, 5.889], [8.671, 9.159, 9.254], [5.439, 5.89, 11.69], [0.863, 3.278, 14.231], [0.655, 9.014, 10.124], [4.459, 1.349, 6.892], [9.537, 9.534, 14.32], [0.972, 0.906, 5.616], [4.587, 8.854, 11.277], [0.024, 10.211, 6.194], [2.892, 2.182, 15.663], [4.045, 9.175, 6.663], [5.419, 2.307, 11.541], [6.815, 3.069, 7.672], [0.403, 8.743, 5.673], [2.076, 5.134, 8.033], [9.358, 0.05, 8.884], [3.682, 5.298, 8.255], [0.218, 3.483, 5.479], [10.279, 6.094, 5.79], [7.656, 1.917, 5.553], [4.091, 5.061, 11.402], [9.06, 8.87, 11.755], [7.982, 5.476, 11.958], [4.256, 3.489, 11.849], [0.621, 7.326, 6.413], [3.854, 5.228, 9.831], [6.534, 2.113, 12.682], [5.239, 10.077, 10.433], [6.83, 10.048, 10.864], [2.228, 7.192, 6.202], [0.17, 9.102, 11.639], [4.264, 2.882, 6.364], [7.805, 0.562, 6.418], [8.265, 0.832, 7.963], [10.193, 3.911, 13.265], [6.074, 2.693, 10.121], [6.83, 5.086, 9.517], [6.435, 10.212, 6.414], [4.238, 3.925, 7.621], [1.318, 6.266, 11.874], [4.31, 6.599, 7.501], [1.156, 6.5, 10.278], [3.308, 7.849, 7.211], [4.487, 2.24, 16.094], [1.142, 7.76, 9.24], [9.861, 1.011, 10.105], [7.058, 3.302, 6.101], [7.876, 8.848, 10.614], [2.842, 5.788, 12.173], [5.545, 3.432, 5.484], [0.199, 7.421, 7.998], [9.924, 2.786, 12.098], [1.611, 7.525, 15.325], [5.151, 3.532, 15.389], [4.065, 4.138, 21.748], [0.183, 4.141, 23.222], [1.179, 9.059, 14.253], [1.962, 7.047, 17.132], [5.48, 5.893, 21.265], [2.95, 5.888, 21.46], [2.625, 0.637, 23.27], [6.89, 7.57, 13.248], [6.728, 2.387, 22.848], [4.706, 5.555, 15.761], [8.202, 5.889, 21.46], [6.729, 9.387, 22.848], [6.708, 5.436, 14.948], [1.421, 2.58, 18.144], [4.453, 1.361, 13.776], [7.874, 7.637, 23.272], [5.434, 4.141, 23.22], [5.478, 2.391, 21.262], [3.136, 2.444, 19.151], [1.48, 9.386, 22.85], [5.416, 9.738, 18.128], [3.961, 4.247, 19.625], [1.479, 5.887, 22.85], [4.066, 7.638, 21.749], [8.903, 7.09, 14.59], [9.535, 7.705, 19.669], [1.479, 2.387, 22.848], [0.183, 0.641, 23.221], [0.864, 10.294, 12.42], [9.316, 4.138, 21.748], [9.315, 7.64, 21.748], [0.183, 7.643, 23.224], [0.228, 2.392, 21.264], [4.344, 7.887, 19.642], [8.034, 9.65, 18.616], [9.715, 5.896, 18.795], [5.094, 5.922, 18.98], [2.952, 9.387, 21.46], [9.33, 4.055, 19.479], [9.691, 2.31, 18.452], [7.875, 0.637, 23.271], [7.761, 2.094, 17.788], [6.499, 8.806, 19.515], [8.01, 1.184, 15.139], [2.624, 7.635, 23.272], [2.951, 2.39, 21.459], [3.545, 0.52, 19.608], [8.201, 9.389, 21.46], [5.02, 8.457, 13.249], [2.625, 4.137, 23.274], [8.584, 5.858, 17.155], [9.315, 0.639, 21.747], [9.822, 0.682, 19.622], [7.278, 10.713, 17.001], [9.894, 3.302, 16.642], [4.064, 0.639, 21.747], [5.433, 0.642, 23.221], [0.23, 5.893, 21.266], [8.201, 2.389, 21.458], [5.432, 7.641, 23.223], [10.163, 9.398, 18.72], [0.23, 9.391, 21.264], [0.893, 7.782, 12.472], [5.637, 1.067, 15.912], [6.73, 5.887, 22.85], [5.48, 9.391, 21.265], [2.074, 8.855, 18.23], [3.973, 6.688, 17.412], [7.875, 4.137, 23.272], [1.417, 3.538, 16.221], [3.682, 9.401, 18.831], [9.692, 0.489, 15.295], [7.858, 5.966, 13.657], [8.819, 7.416, 16.299], [2.675, 5.025, 15.986], [9.652, 0.328, 17.073], [6.32, 1.091, 14.123], [6.407, 9.844, 13.877], [7.679, 8.82, 16.081], [0.32, 5.219, 12.519], [3.084, 9.558, 13.806], [6.81, 6.965, 19.118], [0.97, 0.476, 14.999], [4.369, 2.388, 17.692], [8.905, 4.361, 14.138], [10.236, 7.92, 17.243], [5.912, 4.98, 17.436], [0.938, 5.521, 17.937], [7.634, 3.946, 16.184], [7.912, 8.704, 14.22], [2.536, 1.282, 13.492]]}, "run_times": ["melt and quench of 2 cells with the learned potential PET-MAD, 64 runs (165 atoms): 2,062 to 5,563 s each on 4 vCPUs (AMD EPYC, Intel Xeon).", "r²SCAN relaxation, 128 runs (165 atoms): 349 to 7,947 s each on 16 vCPUs (AMD EPYC, Intel Xeon).", "HSE06 single point, 4 runs (165 atoms): 695 to 924 s each on 16 vCPUs (AMD EPYC)."]}